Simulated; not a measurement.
{"formula": "KLiSO4", "space_group": "Pna2_1", "property": "spin–orbit splittings at the band edges", "method": {"name": "r²SCAN with spin–orbit coupling", "program": "dft", "known_error": "In our tests on 11 semiconductors with no atom heavier than tellurium, r²SCAN's split-off energies were typically 5% under the measured ones (in Carrier and Wei, arXiv:cond-mat/0403409), while its gaps are usually too narrow, and its spin splittings have had only one test against measurement (Sakano et al., arXiv:1205.3005)."}, "notes": ["The bands, and so the gap, were made self-consistent with spin–orbit coupling, with no atom moved.", "The remaining notes are on the crystal's structure and ground state.", "The gap in r²SCAN is typically 20 to 30% too narrow, by our tests."], "caution": "The crystal's structure or ground state is in some doubt; see the notes after the results.", "values": {"r²SCAN_gap_without_the_coupling_eV": 6.22, "r²SCAN_gap_with_the_coupling_eV": 6.22, "valence_top_at": "Γ", "conduction_bottom_at": "Γ", "valence_spin_splitting_meV": 0, "valence_spin_splitting_coefficient_α_eV_Å": "under 0.05", "conduction_spin_splitting_meV": 0, "conduction_spin_splitting_coefficient_α_eV_Å": "under 0.05"}, "structure": {"cell": {"a": 8.421, "b": 8.914, "c": 5.204}, "sites": [["K", "4a", 0.0029, 0.2415, 0], ["Li", "4a", 0.1928, 0.5853, -0.0052], ["S", "4a", 0.2076, 0.4206, 0.4951], ["O", "4a", 0.0327, 0.4176, 0.5082], ["O", "4a", 0.2361, 0.7818, 0.8683], ["O", "4a", 0.2603, 0.5524, 0.3432], ["O", "4a", 0.2729, 0.4315, 0.7592]], "relaxed_in": "r²SCAN", "starting_structure": "a calculated one from the Materials Project"}, "ground_state": {"method": "r²SCAN", "program": "dft", "energy_above_hull_meV_per_atom": 0, "magnetic_order": "none"}, "notes_on_the_results": {"notes": ["Without the coupling, neither edge is a threefold level that lies clear of the other bands, so no split-off energy is given.", "Spins at the valence edge: the band's two branches lie within 1 meV of each other. Near Γ they have no splitting that is linear in k, or one with a coefficient under 0.05 eV Å. The fit gives about 0.010, which is too small to be resolved here.", "Spins at the conduction edge: the band's two branches lie within 1 meV of each other. Near Γ they have no splitting that is linear in k, or one with a coefficient under 0.05 eV Å.", "The remaining notes are on the crystal's structure and ground state.", "The crystal's relaxation moved far from the starting structure."]}, "run_times": {"this_property": ["r²SCAN+SOC single point with band energies (28 atoms, 24 k-points, with a search for the band edges over many further k-points): 1.9 min on 16 vCPUs (AMD EPYC)."]}}